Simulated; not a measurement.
{"formula": "Ba3(PO4)2", "space_group": "R-3m", "property": "Raman spectrum", "method": {"name": "harmonic modes at Γ, from force constants, Born charges and Raman tensors by perturbation theory in r²SCAN, with Placzek's formula for a powder's areas at 532 nm and 300 K, off resonance", "program": "The DFT code, with our own scripts for the modes, their symmetries and their areas", "known_error": "In our tests on 40 insulators, half of 110 measured Raman lines were met within 1.4%, and nine in ten within 7%; the line of largest area was the one that is measured strongest in 8 of 10 crystals (whose spectra we took from memory), and no efficiency was set against a measured one."}, "notes": ["Strongest means of largest area. Widths aren't calculated, and a narrow line may stand taller.", "Only a few kinds of bond are examined in naming a mode's motion, so it may also stretch others.", "The remaining notes are on the crystal's structure and ground state.", "The gap in r²SCAN is typically 20 to 30% too narrow, by our tests."], "structure": {"cell": {"a": 5.613, "c": 21.063}, "sites": [["Ba", "3a", 0, 0, 0], ["Ba", "6c", 0, 0, 0.2088], ["P", "6c", 0, 0, 0.4075], ["O", "6c", 0, 0, 0.3345], ["O", "18h", 0.1501, 0.8499, 0.5674]], "relaxed_in": "r²SCAN", "starting_structure": "a measured one from the Crystallography Open Database"}, "values": {"lines_allowed_by_symmetry": 11, "strongest_line_cm-1": 927, "strongest_line_percent_of_area": 38, "strongest_line_efficiency_1e-9_per_cm_per_sr": 56, "total_efficiency_1e-9_per_cm_per_sr": 150, "lines": [{"frequency_cm-1": 106, "symmetry": "A1g", "area_percent_of_strongest": 12, "kinetic_energy_and_motion": "Ba 99%"}, {"frequency_cm-1": 108, "symmetry": "Eg", "area_percent_of_strongest": 20, "kinetic_energy_and_motion": "Ba 89%"}, {"frequency_cm-1": 158, "symmetry": "Eg", "area_percent_of_strongest": 18, "kinetic_energy_and_motion": "O 66%, P 24%; shifts PO₄ groups"}, {"frequency_cm-1": 199, "symmetry": "A1g", "area_percent_of_strongest": 6, "kinetic_energy_and_motion": "O 62%, P 37%; shifts PO₄ groups"}, {"frequency_cm-1": 205, "symmetry": "Eg", "area_percent_of_strongest": 3, "kinetic_energy_and_motion": "O 96%; turns PO₄ groups"}, {"frequency_cm-1": 406, "symmetry": "Eg", "area_percent_of_strongest": 58, "kinetic_energy_and_motion": "O 100%; bends PO₄ groups"}, {"frequency_cm-1": 555, "symmetry": "Eg", "area_percent_of_strongest": 11, "kinetic_energy_and_motion": "O 76%, P 24%; bends PO₄ groups"}, {"frequency_cm-1": 597, "symmetry": "A1g", "area_percent_of_strongest": 1, "kinetic_energy_and_motion": "O 84%, P 16%; bends PO₄ groups"}, {"frequency_cm-1": 927, "symmetry": "A1g", "area_percent_of_strongest": 100, "kinetic_energy_and_motion": "O 100%; stretches P–O symmetrically"}, {"frequency_cm-1": 981, "symmetry": "Eg", "area_percent_of_strongest": 10, "kinetic_energy_and_motion": "O 55%, P 45%; stretches P–O antisymmetrically"}, {"frequency_cm-1": 1044, "symmetry": "A1g", "area_percent_of_strongest": 27, "kinetic_energy_and_motion": "O 54%, P 46%; stretches P–O antisymmetrically"}], "optical_modes_by_where_symmetry_allows_them": {"Raman": "5A1g + 6Eg", "infrared": "5A2u + 6Eu", "neither Raman nor infrared": "A1u + A2g"}, "mean_electronic_permittivity": 3.11}, "measured": ["The measured highest Raman-active phonon that isn't an LO mode is 1043 cm⁻¹, at room temperature, by Raman spectroscopy, on a powder (Zhai et al., Solid State Communications, 2011).", "A measured frequency includes anharmonicity, which a harmonic one leaves out, and a mode that the measurement doesn't see can lie higher."], "ground_state": {"method": "r²SCAN", "program": "dft", "energy_above_hull_meV_per_atom": 0, "magnetic_order": "none"}, "notes_on_the_results": {"notes": ["In the vibration at 927 cm⁻¹, with the largest move of an atom taken as 0.1 Å, the first-order changes of length include +0.09 to +0.10 Å for P–O (1.54 to 1.55 Å long) and −0.10 to −0.01 Å for Ba–O (2.65 to 2.92 Å long, and changing most at 2.65).", "For the three strongest lines, the sites with at least 15% of the kinetic energy are: O2 (77%) and O1 (23%) in the A1g line at 927 cm⁻¹; O2 (79%) and O1 (21%) in the Eg line at 406 cm⁻¹; P (46%) and O1 (43%) in the A1g line at 1044 cm⁻¹. An element's sites are numbered in the structure's order.", "A separate calculation of its harmonic spectrum, by frozen waves, found no imaginary mode at its own wavevectors."]}, "run_times": {"this_property": ["r²SCAN DFPT Γ-point phonons, permittivity and Born charges with their ground state (13 atoms, 4×4×4 k-mesh, further k-points of its own for the field's response): 19 s on 16 vCPUs (AMD EPYC).", "r²SCAN DFPT Raman tensors and χ⁽²⁾ with their ground state (13 atoms, 3×3×3 k-mesh, 4×4×4 k-mesh for the density and further k-points of its own for the field's response): 34 s on 16 vCPUs (Intel Xeon).", "Together these used 14 vCPU-minutes."]}}